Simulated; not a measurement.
{"formula": "La3BeAlS7", "space_group": "P6_3", "property": "band gap", "method": {"name": "HSE06, without phonons or spin–orbit coupling, but for the values that name the coupling", "program": "dft", "known_error": "In our tests on 150 semiconductors to which it gave 1 to 4 eV, HSE06 missed the measured gap by 0.3 eV on average, and was up to about 1 eV too narrow in ionic ones."}, "values": {"band_gap_eV": 3.01, "gap_type": "indirect", "valence_top_at": "Γ", "conduction_bottom_at": "K", "least_direct_gap_eV": 3.27, "least_direct_gap_at": "Γ", "band_gap_with_spin_orbit_eV": 2.99}, "structure": {"cell": {"a": 10.198, "c": 5.989}, "sites": [["La", "6c", 0.1411, 0.3916, 0], ["Be", "2b", "1/3", "2/3", 0.4126], ["Al", "2a", 0, 0, 0.2956], ["S", "2b", "1/3", "2/3", 0.7633], ["S", "6c", 0.0785, 0.2153, 0.5527], ["S", "6c", 0.1125, 0.5925, 0.2845]], "relaxed_in": "r²SCAN", "starting_structure": "a calculated one from the Materials Project"}, "ground_state": {"method": "r²SCAN", "program": "dft", "energy_above_hull_meV_per_atom": 66, "band_gap_eV": 2.53, "magnetic_order": "none"}, "notes_on_the_results": {"notes": ["The gap with spin–orbit coupling is HSE06's, less the 0.02 eV that the coupling takes from the gap in r²SCAN on this structure.", "The remaining notes are on the crystal's structure and ground state.", "The crystal lies 66 meV per atom above another structure of this formula, one from the Materials Project in space group P6_3 too but with its atoms arranged differently."]}, "run_times": {"this_property": ["HSE06 single point with band energies (24 atoms, 36 k-points, bands at 4 k-points): 65 s on 32 vCPUs (Intel Xeon).", "r²SCAN+SOC single point with band energies (24 atoms, 36 k-points, with a search for the band edges over many further k-points): 1.9 min on 16 vCPUs (AMD EPYC).", "Together these used 66 vCPU-minutes.", "Of these, the runs added for a study of the band edges with spin–orbit coupling (methods run: r²SCAN+SOC) used 31 vCPU-minutes.", "A calculation may also rest on runs that weren't added for it."]}}